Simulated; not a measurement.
{"what": "the F 1s, Ti 2p and N 1s XPS lines at a defect", "defect": "F in place of N", "place": "in the electrode's outer plane at interface 1", "stack": "monoclinic HfO₂(010) between TiN(001) electrodes with 3.7 more O per nm²", "series": ["XPS lines: The electrode's outermost N site at interface 1, in a stack of monoclinic HfO₂(010) between TiN(001) electrodes with 3.7 more O per nm², by what takes it"], "model": "The clean cell has 296 atoms and an area of 107 Å², with sides of 10.6 and 10.7 Å. It repeats the electrode and the oxide with no vacuum, so it's a shorted capacitor with two interfaces, whose outer planes of metal are 21.8 Å apart. The electrode is 5 atomic planes of rock-salt TiN(001). It's strained by +2.5% and −3.0% in the plane, to fit the oxide, which has r²SCAN's lattice. The oxide has 4 O atoms beyond its formula for each interface. From interface 1 to 2, its planes of 8 cations have 12, 16, 16, 16, 16, 16, 16 and 12 O atoms before, between and after them. The learned potential PET-MAD annealed its faces from 2200 K, with springs that kept the electrode whole and the layers from mixing. r²SCAN took the lowest of 3 such stacks, tried 14 local disturbances on it (none of the last round lowered it by over 0.06 eV), and relaxed its atoms and period. It is one model, and a real interface has many structures. ", "method": "XPS binding energies by ΔSCF in VASP 6.6.1, with plane waves to 420 eV and PAW potentials, in the meta-GGA r²SCAN, the meta-GGA LAK and the GGA PBEsol, each self-consistent. A binding energy is the total energy with one core electron taken from one atom, less the ground state's, with the atoms held. The valence electrons relax about the hole. The hole is spherical and has no spin, and the other core electrons are frozen, so there are no multiplets, spin–orbit splittings, satellites or widths. The structures were relaxed beforehand in our DFT code's r²SCAN. The runs have the one k-point (¼, ¼, 0), 0.2 eV of Gaussian smearing and no spin. The electron goes to the Fermi level, so the cell stays neutral. The hole's periodic images are removed by this study's own model of a Gaussian charge between grounded plates, with the oxide's calculated optical permittivity. The metal's electrons screen the hole, partly on its own atom, whose gain is counted in the bands within about 1 eV of the Fermi level. Holes are made only in the metal and within about 5.5 Å of it, since in so small a cell a further one and its images can pull the oxide's conduction band down to the Fermi level. The defect has the lowest form that a search found near its site, from starts that were built by rule or proposed by learned potentials. It's named as it was built, and its bonds show what it became. Only a few of the added and near atoms have a hole. Most near ones were picked for a bond to an added atom or for the largest change of their potential in our DFT code, so they aren't typical. The Fermi level sets its charge. Its own images are removed by that model too, with the static permittivity and a charge that is fitted to the far atoms' levels. The PAW files are F, Hf_sv_GW, N, O and Ti_sv. Where mixing didn't settle, a run went on by direct minimisation, and any error from FEXCP is that first try's.", "known_errors": "Against measurements, this study's HSE06 values (r²SCAN's at metals) were off on average by 0.32 eV (28.4%) in 55 shifts of atoms at interfaces or defects (with the right sign in 50 of the 51 of 0.3 eV or more), 0.33 eV (12.1%) in 16 shifts between layers (with the right sign in 16 of the 16 of 0.3 eV or more) and 0.42 eV (42% of a typical shift of 1 eV) in 38 lines counted from another element's or from a metal's Fermi level. Our marks are 25% with nine right signs in ten for each of the first two groups, and 0.5 eV for the third. By those, the first misses. Without GeO₂'s values, whose miss led us to change Ge's PAW file, the first group was 0.29 eV (26.6%) off, and the first misses. 49 more measured values have no calculated one. A measured peak's assignment to a bonding is itself often inferred, and some were measured on another shell, as Ga's and Ge's 3d. As a test of the frozen core, HSE06's shifts between gas molecules were set against all-electron ΔSCF in PySCF: F 1s was, on average over 9 shifts, 0.05 eV (3%) off, mostly too large; Ti 2p was, in one shift, 0.29 eV (7%) too large; N 1s was, on average over 5 shifts, 0.07 eV (2%) off. The oxide's binding energies include this model's interface dipole, and are probably too high: against 18 measurements, such stacks' barriers for electrons in our DFT code's HSE06 were 0.8 eV off on average (25%) with oxidised interfaces and 1.3 eV (42%) with stoichiometric ones, mostly too low. In r²SCAN, in two stacks on Ru, a 4 × 4 mesh of k-points lowered the metal's line by 0.12 to 0.13 eV, which can be most of a metal atom's shift, and six of the oxide's by up to 0.06 eV (6% of a shift of 1 eV). In four stacks, twice the area moved eight of the oxide's lines by −0.07 to +0.12 eV. It raised most those whose hole draws part of an electron into the oxide, as happens where the barrier is low. ", "conventions": "A shift is positive where the binding energy is higher, and counts from a layer's mean line in the clean stack: Ti 2p and N 1s from that of the electrode. A mean line is that of the layer's regular inner atoms, with their mean initial state and the mean screening of up to three of them. In the oxide they are those 3 to 5.5 Å from the metal, which screens them more than it would a thick film, and so unevenly that this zero is uncertain by a few tenths of an eV. A shift's initial-state part is that of the core's Kohn–Sham level in the ground state, and its final-state part is the rest, which comes from how the hole is screened. Each binding energy is calculated as a difference from the same line in a gas, and put on an absolute scale by the measured F 1s at 694.23 eV in HF (as given in Huang, J. Chem. Theory Comput., 20, 7990, 2024), Ti 2p₃/₂ at 465.4 eV in TiCl₄ (as given in Kahk, Faraday Discuss., 236, 364, 2022) and N 1s at 405.56 eV in NH₃ (as given in Huang, J. Chem. Theory Comput., 20, 7990, 2024). A shift uses no measured value. Bader charges are our DFT code's, in r²SCAN, without the hole. Atoms keep their numbers in the clean stack. A depth counts from the plane that divides two layers, which an interface's own atoms can lie on either side of. Added atoms follow the last. A change is an atom's binding energy with the defect, less its own in the clean stack. Places in Å count from the defect's centre, with z across the layers.", "mean_lines_of_the_clean_stack": [{"line": "Ti 2p", "layer": "electrode", "inner_atoms": 12, "of_which_a_hole_counts_in_the_mean": 1, "shift_eV": "the zero", "Ti 2p₃/₂ binding energy from the Fermi level, eV": {"r²SCAN": 454.97, "LAK": 454.84, "PBEsol": 455.43}, "standard_deviation_of_their_initial_state_shifts_in_PBEsol_eV": 0.02}, {"line": "N 1s", "layer": "electrode", "inner_atoms": 12, "of_which_a_hole_counts_in_the_mean": 1, "shift_eV": "the zero", "N 1s binding energy from the Fermi level, eV": {"r²SCAN": 397.16, "LAK": 397.1, "PBEsol": 397.37}, "standard_deviation_of_their_initial_state_shifts_in_PBEsol_eV": 0.01}], "the_same_atoms_in_the_clean_stack": [{"atom": "Ti111", "place": "in the electrode's outer plane at interface 1", "bonds_angstrom": {"O128": 1.931, "N100": 2.069, "N107": 2.085, "N106": 2.116, "N79": 2.15, "N99": 2.178}, "bader_charge": 2.03, "Ti 2p shift, eV": {"r²SCAN": 0.81, "LAK": 0.86, "PBEsol": 0.66}, "parts_of_PBEsol's_shift_eV": {"initial_state": 0.62, "final_state": 0.04}, "Ti 2p₃/₂ binding energy from the Fermi level, eV": {"r²SCAN": 455.77, "LAK": 455.69, "PBEsol": 456.09}}, {"atom": "N106", "place": "in the electrode's outer plane at interface 1", "bonds_angstrom": {"Ti110": 2.075, "Ti118": 2.08, "Ti91": 2.104, "Ti111": 2.116, "Ti105": 2.156}, "bader_charge": -1.67, "N 1s shift, eV": {"r²SCAN": -0.58, "LAK": -0.58, "PBEsol": -0.56}, "parts_of_PBEsol's_shift_eV": {"initial_state": -0.51, "final_state": -0.05}, "N 1s binding energy from the Fermi level, eV": {"r²SCAN": 396.58, "LAK": 396.51, "PBEsol": 396.82}}], "with_the_defect": [{"place": "in the electrode's outer plane at interface 1", "new_bonds_angstrom": {"Ti92–F297": 2.25, "Ti111–F297": 2.33, "Ti112–F297": 2.35, "Ti118–F297": 2.3, "Ti119–F297": 2.33}, "atoms_with_a_hole": [{"atom": "F297", "which": "added", "place": "in the electrode's outer plane at interface 1", "bonds_angstrom": {"Ti92": 2.245, "Ti118": 2.303, "Ti111": 2.325, "Ti119": 2.332, "Ti112": 2.346}, "bader_charge": -0.87, "F 1s binding energy from the Fermi level, eV": {"r²SCAN": 685.98, "LAK": 686.18, "PBEsol": 685.72}}, {"atom": "Ti111", "which": "bonded to the added F", "place": "in the electrode's outer plane at interface 1", "bonds_angstrom": {"O128": 1.922, "N99": 1.94, "N100": 2.075, "N106": 2.104, "N79": 2.133, "F297": 2.325}, "bader_charge": 2.0, "Ti 2p shift, eV": {"r²SCAN": 0.61, "LAK": 0.66, "PBEsol": 0.48}, "parts_of_PBEsol's_shift_eV": {"initial_state": 0.41, "final_state": 0.07}, "Ti 2p₃/₂ binding energy from the Fermi level, eV": {"r²SCAN": 455.58, "LAK": 455.49, "PBEsol": 455.91}, "change_eV": {"r²SCAN": -0.19, "LAK": -0.2, "PBEsol": -0.18}, "parts_of_PBEsol's_change_eV": {"initial_state": -0.21, "final_state": 0.03}}, {"atom": "N106", "which": "2.9 Å from the defect's centre", "place": "in the electrode's outer plane at interface 1", "bonds_angstrom": {"Ti91": 2.08, "Ti111": 2.104, "Ti118": 2.122, "Ti110": 2.133, "Ti105": 2.186}, "bader_charge": -1.68, "N 1s shift, eV": {"r²SCAN": -0.75, "LAK": -0.76, "PBEsol": -0.72}, "parts_of_PBEsol's_shift_eV": {"initial_state": -0.64, "final_state": -0.08}, "N 1s binding energy from the Fermi level, eV": {"r²SCAN": 396.41, "LAK": 396.34, "PBEsol": 396.65}, "change_eV": {"r²SCAN": -0.17, "LAK": -0.17, "PBEsol": -0.17}, "parts_of_PBEsol's_change_eV": {"initial_state": -0.13, "final_state": -0.04}}], "near_atoms_angstrom": {"F297": [0.0, 0.0, 0.0], "Ti92": [-0.02, 0.02, -2.24], "Ti118": [2.27, -0.38, 0.1], "Ti111": [0.26, 2.31, 0.07], "Ti119": [-0.32, -2.3, 0.2], "Ti112": [-2.29, 0.48, 0.1], "O128": [-0.12, 2.1, 1.94], "O124": [-2.09, 0.0, 1.97], "N106": [2.29, 1.74, -0.03], "N108": [-2.36, -1.68, -0.02], "N88": [2.03, -0.37, -2.05], "N89": [-0.33, -2.06, -2.04], "N80": [-2.07, 0.44, -2.03], "N79": [0.28, 2.12, -2.06], "N116": [1.73, -2.44, 0.02], "N100": [-1.79, 2.53, -0.1], "O292": [-0.03, -2.29, 2.1]}, "PBEsol's initial-state changes of the near atoms' lines, with no hole, eV": {"Ti92 2p": -0.01, "Ti118 2p": -0.18, "Ti111 2p": -0.21, "Ti119 2p": -0.17, "Ti112 2p": -0.19, "O128 1s": 0.03, "O124 1s": 0.05, "N106 1s": -0.13, "N108 1s": -0.1, "N88 1s": 0.02, "N89 1s": 0.05, "N80 1s": 0.03, "N79 1s": 0.05, "N116 1s": -0.03, "N100 1s": -0.02, "O292 1s": 0.05}}], "agreement_of_the_functionals_on_the_changes": {"margin": 0.1, "all methods": {"on_each_atom's_sign": {"agree": 2, "disagree": 0}, "on_each_pair's_order": {"agree": 0, "disagree": 0, "too_close_to_tell": 1}}, "LAK against r²SCAN": {"on_each_atom's_sign": {"agree": 2, "disagree": 0}, "on_each_pair's_order": {"agree": 0, "disagree": 0, "too_close_to_tell": 1}, "mean_difference": -0.005, "mean_absolute_difference_as_percent_of_the_mean_size": 2.8, "mean_absolute_difference_in_changes_between_atoms_as_percent_of_their_mean_size": null}, "PBEsol against r²SCAN": {"on_each_atom's_sign": {"agree": 2, "disagree": 0}, "on_each_pair's_order": {"agree": 0, "disagree": 0, "too_close_to_tell": 1}, "mean_difference": 0.005, "mean_absolute_difference_as_percent_of_the_mean_size": 2.8, "mean_absolute_difference_in_changes_between_atoms_as_percent_of_their_mean_size": null}}, "median minutes for one hole on 32 CPUs, with each functional starting from the last one's orbitals": {"PBEsol": 15.6, "r²SCAN": 11.7, "LAK": 19.1}, "run_times": ["single points of the ground state in VASP, in PBEsol, then r²SCAN, then LAK, 2 runs (296 atoms): 2,769 to 3,055 s each on 32 vCPUs (AMD EPYC).", "single points with a core hole in VASP, in PBEsol, then r²SCAN, then LAK, 7 runs (296 atoms): 1,649 to 4,106 s each on 32 vCPUs (AMD EPYC, Intel Xeon)."]}